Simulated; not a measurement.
{"material": "amorphous Sc₀.₇B₀.₃O₁.₅ on 4H-SiC", "family": "amorphous insulators on GaN and silicon carbide", "design": {"channel": "4H-SiC", "host": "Sc", "guest": "B", "share": 0.3, "nitrogen": 0}, "what": "one periodic stack of amorphous Sc₀.₇B₀.₃O₁.₅ and 4H-SiC(0001), with two interfaces", "formula": "Sc28B12C120H24O72Si120", "method": "Quenched from the melt with the learned potential PET-MAD, and partly relaxed in r²SCAN with the channel's inner planes held. The barriers use this stack's line-up, HSE06 edges for the channel, and dielectric-dependent PBE0 edges for the vibrating glass. The channel is two mirrored halves, whose backs are capped with hydrogen and face each other across a gap.", "check_against_measurements": {"summary": "Barriers for holes were compared with 18 photoemission values from three groups, mostly of simple oxides on GaN. A change of insulator within one group's values was 0.63 eV off, against 1.03 eV for predicting no change, but among the metal oxides alone it was hardly better than predicting no change. Barriers for electrons failed the same check (1.6 eV off, no better than no change), and oxynitrides, the interface's own dipole and the other properties are unchecked.", "properties": {"barrier for holes": {"bar": "missed, with an error in a change of 0.63 eV, where 0.5 was allowed and predicting no change gives 1.03", "least_change_taken_as_resolved": "0.65 eV"}}, "failed": {"barrier for electrons": "an error in a change of 1.63 eV, against a bar of 0.50 and 1.60 for predicting no change"}}, "known_limit": "Against 12 measured cases on GaN and SiC, ten of this method's conduction edges were within about 0.8 eV, as often high as low. MgO's was about 3 eV too low, and that of an oxide of Al and Ti 1.5 eV too high. So a change in the barrier for electrons between insulators was no better than predicting none.", "caveats": ["By our own rule, a cell is partly crystallised if its cations' strongest Bragg peak is over half a perfect crystal's. Glassy ones have 0.15 to 0.4 of it, and some lie between.", "The hybrid's gaps of these glasses can miss those of real films by about 2 eV either way. Silica's is 9.9 eV against a measured 8.9 (Afanas'ev and Stesmans, 2000), and MgO's barriers on GaN are 2.3 eV for holes and 0.1 for electrons, against a measured 1.2 and 2.8 (Supardan and colleagues, 2019)."], "quench_ps": 13.8, "partly_crystallised": false, "strongest_bragg_peak_of_the_cations": 0.269, "barriers_ev": {"electrons": 1.746, "holes": 1.822}, "r2scan_gap_at_one_k_point_ev": 1.569, "largest_force_left_ev_angstrom": 0.161, "structure_from_learned_potential": {"lattice_angstrom": [[9.228, 5.328, 0.0], [-9.228, 5.328, 0.0], [0.0, 0.0, 44.231]], "sites_fractional": [["Si", 0.9975, 0.5019, 0.6216], ["Si", 0.1656, 0.8334, 0.6211], ["Si", 0.9992, 0.0015, 0.6205], ["Si", 0.1627, 0.3335, 0.6207], ["Si", 0.3282, 0.6642, 0.6189], ["Si", 0.332, 0.1648, 0.6207], ["Si", 0.4959, 0.4981, 0.6199], ["Si", 0.6657, 0.8326, 0.6157], ["Si", 0.4989, 0.9978, 0.6211], ["Si", 0.6658, 0.3347, 0.6209], ["Si", 0.8268, 0.6714, 0.6204], ["Si", 0.8327, 0.1675, 0.6189], ["C", 0.1628, 0.6661, 0.6057], ["C", 0.3334, 0.9991, 0.6061], ["C", 0.1666, 0.1678, 0.6063], ["C", 0.33, 0.4984, 0.6056], ["C", 0.4972, 0.8328, 0.6054], ["C", 0.4986, 0.332, 0.606], ["C", 0.6626, 0.6643, 0.6041], ["C", 0.833, 0.0011, 0.6046], ["C", 0.6641, 0.1665, 0.6064], ["C", 0.8312, 0.5038, 0.6074], ["C", 0.9974, 0.8331, 0.6066], ["C", 0.998, 0.3358, 0.6056], ["Si", 0.1655, 0.6663, 0.563], ["Si", 0.3336, 1.0, 0.5632], ["Si", 0.1669, 0.167, 0.5633], ["Si", 0.3324, 0.4992, 0.5629], ["Si", 0.499, 0.8335, 0.5625], ["Si", 0.4996, 0.3328, 0.5631], ["Si", 0.6661, 0.6656, 0.562], ["Si", 0.834, 0.0007, 0.5622], ["Si", 0.6656, 0.1666, 0.5631], ["Si", 0.8331, 0.501, 0.5635], ["Si", 0.9995, 0.8331, 0.5633], ["Si", 1.0, 0.3343, 0.563], ["C", 0.1667, 0.5, 0.5485], ["C", 0.3333, 0.8333, 0.5485], ["C", 0.1667, 1.0, 0.5485], ["C", 0.3333, 0.3333, 0.5485], ["C", 0.5, 0.6667, 0.5485], ["C", 0.5, 0.1667, 0.5485], ["C", 0.6667, 0.5, 0.5485], ["C", 0.8333, 0.8333, 0.5485], ["C", 0.6667, 1.0, 0.5485], ["C", 0.8333, 0.3333, 0.5485], ["C", 0.0, 0.6667, 0.5485], ["C", 0.0, 0.1667, 0.5485], ["Si", 0.1667, 0.5, 0.5057], ["Si", 0.3333, 0.8333, 0.5057], ["Si", 0.1667, 1.0, 0.5057], ["Si", 0.3333, 0.3333, 0.5057], ["Si", 0.5, 0.6667, 0.5057], ["Si", 0.5, 0.1667, 0.5057], ["Si", 0.6667, 0.5, 0.5057], ["Si", 0.8333, 0.8333, 0.5057], ["Si", 0.6667, 1.0, 0.5057], ["Si", 0.8333, 0.3333, 0.5057], ["Si", 0.0, 0.6667, 0.5057], ["Si", 0.0, 0.1667, 0.5057], ["C", 0.1667, 0.6667, 0.4915], ["C", 0.3333, 0.0, 0.4915], ["C", 0.1667, 0.1667, 0.4915], ["C", 0.3333, 0.5, 0.4915], ["C", 0.5, 0.8333, 0.4915], ["C", 0.5, 0.3333, 0.4915], ["C", 0.6667, 0.6667, 0.4915], ["C", 0.8333, 0.0, 0.4915], ["C", 0.6667, 0.1667, 0.4915], ["C", 0.8333, 0.5, 0.4915], ["C", 0.0, 0.8333, 0.4915], ["C", 0.0, 0.3333, 0.4915], ["Si", 0.1667, 0.6667, 0.4488], ["Si", 0.3333, 0.0, 0.4488], ["Si", 0.1667, 0.1667, 0.4488], ["Si", 0.3333, 0.5, 0.4488], ["Si", 0.5, 0.8333, 0.4488], ["Si", 0.5, 0.3333, 0.4488], ["Si", 0.6667, 0.6667, 0.4488], ["Si", 0.8333, 0.0, 0.4488], ["Si", 0.6667, 0.1667, 0.4488], ["Si", 0.8333, 0.5, 0.4488], ["Si", 0.0, 0.8333, 0.4488], ["Si", 0.0, 0.3333, 0.4488], ["C", 1.0, 0.5, 0.4347], ["C", 0.1667, 0.8333, 0.4347], ["C", 0.0, 0.0, 0.4347], ["C", 0.1667, 0.3333, 0.4347], ["C", 0.3333, 0.6667, 0.4347], ["C", 0.3333, 0.1667, 0.4347], ["C", 0.5, 0.5, 0.4347], ["C", 0.6667, 0.8333, 0.4347], ["C", 0.5, 1.0, 0.4347], ["C", 0.6667, 0.3333, 0.4347], ["C", 0.8333, 0.6667, 0.4347], ["C", 0.8333, 0.1667, 0.4347], ["Si", 1.0, 0.5, 0.3919], ["Si", 0.1667, 0.8333, 0.3919], ["Si", 0.0, 0.0, 0.3919], ["Si", 0.1667, 0.3333, 0.3919], ["Si", 0.3333, 0.6667, 0.3919], ["Si", 0.3333, 0.1667, 0.3919], ["Si", 0.5, 0.5, 0.3919], ["Si", 0.6667, 0.8333, 0.3919], ["Si", 0.5, 1.0, 0.3919], ["Si", 0.6667, 0.3333, 0.3919], ["Si", 0.8333, 0.6667, 0.3919], ["Si", 0.8333, 0.1667, 0.3919], ["C", 0.1667, 0.6667, 0.3776], ["C", 0.3333, 0.0, 0.3776], ["C", 0.1667, 0.1667, 0.3776], ["C", 0.3333, 0.5, 0.3776], ["C", 0.5, 0.8333, 0.3776], ["C", 0.5, 0.3333, 0.3776], ["C", 0.6667, 0.6667, 0.3776], ["C", 0.8333, 0.0, 0.3776], ["C", 0.6667, 0.1667, 0.3776], ["C", 0.8333, 0.5, 0.3776], ["C", 0.0, 0.8333, 0.3776], ["C", 0.0, 0.3333, 0.3776], ["H", 0.1667, 0.6667, 0.3534], ["H", 0.3333, 0.0, 0.3534], ["H", 0.1667, 0.1667, 0.3534], ["H", 0.3333, 0.5, 0.3534], ["H", 0.5, 0.8333, 0.3534], ["H", 0.5, 0.3333, 0.3534], ["H", 0.6667, 0.6667, 0.3534], ["H", 0.8333, 0.0, 0.3534], ["H", 0.6667, 0.1667, 0.3534], ["H", 0.8333, 0.5, 0.3534], ["H", 0.0, 0.8333, 0.3534], ["H", 0.0, 0.3333, 0.3534], ["Si", 0.0054, 0.5058, 0.9987], ["Si", 0.1718, 0.8358, 0.0006], ["Si", 0.9988, 0.9954, 0.0008], ["Si", 0.1665, 0.3339, 0.0078], ["Si", 0.3378, 0.6682, 0.9993], ["Si", 0.3386, 0.1682, 0.0006], ["Si", 0.4998, 0.4974, 0.0], ["Si", 0.6649, 0.8343, 0.9991], ["Si", 0.5018, 0.9995, 0.9984], ["Si", 0.6686, 0.336, 0.998], ["Si", 0.8366, 0.6726, 0.9999], ["Si", 0.8312, 0.1664, 0.9979], ["C", 0.1711, 0.6683, 0.014], ["C", 0.337, 0.0021, 0.0145], ["C", 0.1666, 0.1655, 0.0136], ["C", 0.3342, 0.5002, 0.0146], ["C", 0.5008, 0.8338, 0.0145], ["C", 0.5024, 0.3344, 0.0145], ["C", 0.6663, 0.6671, 0.0135], ["C", 0.8341, 0.0011, 0.0131], ["C", 0.6679, 0.1683, 0.0132], ["C", 0.8361, 0.5036, 0.0128], ["C", 0.0031, 0.834, 0.0153], ["C", 0.9985, 0.3334, 0.0134], ["Si", 0.1675, 0.6674, 0.0567], ["Si", 0.3348, 0.0004, 0.0569], ["Si", 0.1665, 0.1657, 0.0577], ["Si", 0.3341, 0.5009, 0.0578], ["Si", 0.5001, 0.8339, 0.0567], ["Si", 0.5014, 0.3335, 0.0569], ["Si", 0.6668, 0.6668, 0.0565], ["Si", 0.8325, 0.9998, 0.0564], ["Si", 0.6664, 0.1666, 0.0561], ["Si", 0.8337, 0.5009, 0.0561], ["Si", 0.0001, 0.8328, 0.0574], ["Si", 0.9987, 0.3332, 0.0573], ["C", 0.1667, 0.5, 0.071], ["C", 0.3333, 0.8333, 0.071], ["C", 0.1667, 1.0, 0.071], ["C", 0.3333, 0.3333, 0.071], ["C", 0.5, 0.6667, 0.071], ["C", 0.5, 0.1667, 0.071], ["C", 0.6667, 0.5, 0.071], ["C", 0.8333, 0.8333, 0.071], ["C", 0.6667, 1.0, 0.071], ["C", 0.8333, 0.3333, 0.071], ["C", 0.0, 0.6667, 0.071], ["C", 0.0, 0.1667, 0.071], ["Si", 0.1667, 0.5, 0.1138], ["Si", 0.3333, 0.8333, 0.1138], ["Si", 0.1667, 1.0, 0.1138], ["Si", 0.3333, 0.3333, 0.1138], ["Si", 0.5, 0.6667, 0.1138], ["Si", 0.5, 0.1667, 0.1138], ["Si", 0.6667, 0.5, 0.1138], ["Si", 0.8333, 0.8333, 0.1138], ["Si", 0.6667, 1.0, 0.1138], ["Si", 0.8333, 0.3333, 0.1138], ["Si", 0.0, 0.6667, 0.1138], ["Si", 0.0, 0.1667, 0.1138], ["C", 0.1667, 0.6667, 0.1281], ["C", 0.3333, 0.0, 0.1281], ["C", 0.1667, 0.1667, 0.1281], ["C", 0.3333, 0.5, 0.1281], ["C", 0.5, 0.8333, 0.1281], ["C", 0.5, 0.3333, 0.1281], ["C", 0.6667, 0.6667, 0.1281], ["C", 0.8333, 0.0, 0.1281], ["C", 0.6667, 0.1667, 0.1281], ["C", 0.8333, 0.5, 0.1281], ["C", 0.0, 0.8333, 0.1281], ["C", 0.0, 0.3333, 0.1281], ["Si", 0.1667, 0.6667, 0.1708], ["Si", 0.3333, 0.0, 0.1708], ["Si", 0.1667, 0.1667, 0.1708], ["Si", 0.3333, 0.5, 0.1708], ["Si", 0.5, 0.8333, 0.1708], ["Si", 0.5, 0.3333, 0.1708], ["Si", 0.6667, 0.6667, 0.1708], ["Si", 0.8333, 0.0, 0.1708], ["Si", 0.6667, 0.1667, 0.1708], ["Si", 0.8333, 0.5, 0.1708], ["Si", 0.0, 0.8333, 0.1708], ["Si", 0.0, 0.3333, 0.1708], ["C", 1.0, 0.5, 0.1849], ["C", 0.1667, 0.8333, 0.1849], ["C", 0.0, 0.0, 0.1849], ["C", 0.1667, 0.3333, 0.1849], ["C", 0.3333, 0.6667, 0.1849], ["C", 0.3333, 0.1667, 0.1849], ["C", 0.5, 0.5, 0.1849], ["C", 0.6667, 0.8333, 0.1849], ["C", 0.5, 1.0, 0.1849], ["C", 0.6667, 0.3333, 0.1849], ["C", 0.8333, 0.6667, 0.1849], ["C", 0.8333, 0.1667, 0.1849], ["Si", 1.0, 0.5, 0.2277], ["Si", 0.1667, 0.8333, 0.2277], ["Si", 0.0, 0.0, 0.2277], ["Si", 0.1667, 0.3333, 0.2277], ["Si", 0.3333, 0.6667, 0.2277], ["Si", 0.3333, 0.1667, 0.2277], ["Si", 0.5, 0.5, 0.2277], ["Si", 0.6667, 0.8333, 0.2277], ["Si", 0.5, 1.0, 0.2277], ["Si", 0.6667, 0.3333, 0.2277], ["Si", 0.8333, 0.6667, 0.2277], ["Si", 0.8333, 0.1667, 0.2277], ["C", 0.1667, 0.6667, 0.242], ["C", 0.3333, 0.0, 0.242], ["C", 0.1667, 0.1667, 0.242], ["C", 0.3333, 0.5, 0.242], ["C", 0.5, 0.8333, 0.242], ["C", 0.5, 0.3333, 0.242], ["C", 0.6667, 0.6667, 0.242], ["C", 0.8333, 0.0, 0.242], ["C", 0.6667, 0.1667, 0.242], ["C", 0.8333, 0.5, 0.242], ["C", 0.0, 0.8333, 0.242], ["C", 0.0, 0.3333, 0.242], ["H", 0.1667, 0.6667, 0.2661], ["H", 0.3333, 0.0, 0.2661], ["H", 0.1667, 0.1667, 0.2661], ["H", 0.3333, 0.5, 0.2661], ["H", 0.5, 0.8333, 0.2661], ["H", 0.5, 0.3333, 0.2661], ["H", 0.6667, 0.6667, 0.2661], ["H", 0.8333, 0.0, 0.2661], ["H", 0.6667, 0.1667, 0.2661], ["H", 0.8333, 0.5, 0.2661], ["H", 0.0, 0.8333, 0.2661], ["H", 0.0, 0.3333, 0.2661], ["O", 0.016, 0.5034, 0.9628], ["O", 0.4901, 0.8203, 0.9091], ["Sc", 0.8945, 0.3672, 0.9292], ["B", 0.7136, 0.7395, 0.6706], ["O", 0.4552, 0.2067, 0.7704], ["O", 0.9951, 0.6032, 0.8359], ["Sc", 0.1722, 0.5041, 0.6875], ["Sc", 0.6207, 0.3132, 0.7439], ["Sc", 0.9685, 0.2141, 0.8647], ["B", 0.4138, 0.8374, 0.7372], ["B", 0.3976, 0.7999, 0.8832], ["O", 0.9376, 0.8431, 0.8029], ["Sc", 0.8643, 0.5312, 0.693], ["O", 0.2132, 0.1628, 0.7791], ["O", 0.9938, 0.8436, 0.9204], ["O", 0.6615, 0.8374, 0.9623], ["O", 0.2606, 0.6795, 0.8893], ["O", 0.3094, 0.9364, 0.9108], ["O", 0.1807, 0.843, 0.964], ["O", 0.3362, 0.1727, 0.9641], ["O", 0.7331, 0.2198, 0.7673], ["Sc", 0.1214, 0.0181, 0.8146], ["O", 0.3399, 0.1617, 0.658], ["O", 0.7748, 0.6422, 0.8579], ["B", 0.7545, 0.8892, 0.8868], ["B", 0.3151, 0.1155, 0.7751], ["B", 0.7048, 0.7066, 0.8458], ["O", 0.0048, 0.9741, 0.9636], ["O", 0.1494, 0.9167, 0.7189], ["O", 0.8248, 0.2764, 0.859], ["O", 0.668, 0.7404, 0.6993], ["O", 0.7129, 0.8353, 0.857], ["O", 0.6649, 0.3427, 0.9615], ["Sc", 0.1445, 0.7433, 0.7439], ["Sc", 0.5474, 0.6672, 0.9329], ["B", 0.6954, 0.0911, 0.7814], ["O", 0.6654, 0.6826, 0.8166], ["O", 0.3216, 0.6602, 0.6559], ["O", 0.2552, 0.9701, 0.7822], ["Sc", 0.2836, 0.7694, 0.9344], ["Sc", 0.6815, 0.1694, 0.6856], ["B", 0.0929, 0.6484, 0.8125], ["O", 0.6023, 0.5198, 0.9133], ["O", 0.4998, 0.4976, 0.6565], ["O", 0.7307, 0.7884, 0.908], ["O", 0.5854, 0.2374, 0.8651], ["O", 0.6645, 0.817, 0.6531], ["O", 0.9596, 0.9735, 0.7196], ["Sc", 0.7585, 0.9237, 0.7344], ["Sc", 0.3945, 0.073, 0.8746], ["O", 0.8077, 0.0297, 0.8934], ["O", 0.8094, 0.1102, 0.7121], ["Sc", 0.5013, 0.3322, 0.9336], ["O", 0.801, 0.6849, 0.6593], ["O", 0.7868, 0.0304, 0.7752], ["O", 0.052, 0.5582, 0.7191], ["O", 0.9933, 0.0067, 0.6568], ["Sc", 0.4904, 0.3411, 0.6842], ["Sc", 0.3157, 0.9875, 0.6859], ["O", 0.3452, 0.7981, 0.764], ["Sc", 0.2254, 0.4853, 0.8034], ["O", 0.8272, 0.1702, 0.9609], ["O", 0.1473, 0.3339, 0.6577], ["O", 0.9222, 0.7293, 0.732], ["Sc", 0.5101, 0.5614, 0.7331], ["Sc", 0.2101, 0.0215, 0.9314], ["B", 0.0097, 0.8814, 0.7222], ["O", 0.8516, 0.7078, 0.9626], ["O", 0.9965, 0.5078, 0.659], ["O", 0.5065, 0.165, 0.707], ["Sc", 0.0674, 0.5191, 0.8718], ["Sc", 0.6656, 0.0224, 0.931], ["O", 0.5522, 0.8737, 0.7305], ["O", 0.0304, 0.3533, 0.9016], ["O", 0.5026, 0.9873, 0.9618], ["O", 0.3837, 0.3489, 0.7211], ["Sc", 0.8132, 0.639, 0.9023], ["O", 0.7923, 0.3448, 0.7134], ["O", 0.3714, 0.4935, 0.7713], ["O", 0.1744, 0.8427, 0.6574], ["O", 0.2673, 0.0012, 0.8392], ["O", 0.5865, 0.0145, 0.8012], ["O", 0.3511, 0.663, 0.9627], ["O", 0.6996, 0.2039, 0.9077], ["O", 0.3678, 0.5952, 0.7094], ["Sc", 0.224, 0.3168, 0.7497], ["O", 0.0892, 0.3144, 0.7148], ["O", 0.0435, 0.6618, 0.7851], ["O", 0.3399, 0.1895, 0.9053], ["O", 0.3338, 0.8303, 0.7115], ["B", 0.9453, 0.839, 0.9484], ["O", 0.1274, 0.4006, 0.8432], ["Sc", 0.3752, 0.9083, 0.8107], ["Sc", 0.8441, 0.632, 0.8099], ["B", 0.7912, 0.658, 0.7506], ["O", 0.4362, 0.8934, 0.8599], ["O", 0.9742, 0.0706, 0.8334], ["Sc", 0.4836, 0.7739, 0.6855], ["O", 0.7631, 0.5383, 0.7677], ["O", 0.922, 0.5337, 0.9027], ["O", 0.8331, 0.1661, 0.6558], ["O", 0.4849, 0.49, 0.9636], ["O", 0.7137, 0.7262, 0.7548], ["O", 0.0786, 0.3645, 0.7741], ["O", 0.5041, 0.9887, 0.6594], ["B", 0.7043, 0.2399, 0.8758], ["Sc", 0.93, 0.3157, 0.7407], ["O", 0.6583, 0.4868, 0.713], ["Sc", 0.7987, 0.9172, 0.8112], ["Sc", 0.9837, 0.1479, 0.6838], ["O", 0.6731, 0.3383, 0.6585], ["O", 0.2338, 0.6784, 0.8173]]}, "structure_after_r2scan": {"lattice_angstrom": [[9.228, 5.328, 0.0], [-9.228, 5.328, 0.0], [0.0, 0.0, 44.231]], "sites_fractional": [["Si", 0.0001, 0.5009, 0.6208], ["Si", 0.1689, 0.8346, 0.6212], ["Si", 0.0008, 0.9998, 0.6196], ["Si", 0.1636, 0.331, 0.6202], ["Si", 0.3305, 0.664, 0.6191], ["Si", 0.3353, 0.1663, 0.621], ["Si", 0.4984, 0.4982, 0.6197], ["Si", 0.667, 0.8318, 0.6157], ["Si", 0.5012, 0.9986, 0.6207], ["Si", 0.6686, 0.3351, 0.6211], ["Si", 0.829, 0.6709, 0.6198], ["Si", 0.8345, 0.1671, 0.6186], ["C", 0.1655, 0.6668, 0.6059], ["C", 0.3354, 0.0004, 0.6062], ["C", 0.1687, 0.1668, 0.6061], ["C", 0.3315, 0.4978, 0.6058], ["C", 0.4988, 0.8327, 0.6055], ["C", 0.5011, 0.3325, 0.6061], ["C", 0.6642, 0.6642, 0.6038], ["C", 0.8341, 0.0004, 0.6045], ["C", 0.6664, 0.1671, 0.6063], ["C", 0.8334, 0.5034, 0.6072], ["C", 0.0001, 0.8323, 0.6064], ["C", 0.9996, 0.3348, 0.6052], ["Si", 0.166, 0.6665, 0.5631], ["Si", 0.3339, 0.0002, 0.5633], ["Si", 0.1675, 0.1668, 0.5632], ["Si", 0.3327, 0.4991, 0.563], ["Si", 0.4992, 0.8334, 0.5625], ["Si", 0.5, 0.3327, 0.5632], ["Si", 0.6662, 0.6655, 0.562], ["Si", 0.834, 0.0004, 0.5622], ["Si", 0.666, 0.1667, 0.5631], ["Si", 0.8334, 0.5008, 0.5634], ["Si", 0.0001, 0.8328, 0.5632], ["Si", 0.0002, 0.334, 0.5628], ["C", 0.1667, 0.5, 0.5485], ["C", 0.3333, 0.8333, 0.5485], ["C", 0.1667, 1.0, 0.5485], ["C", 0.3333, 0.3333, 0.5485], ["C", 0.5, 0.6667, 0.5485], ["C", 0.5, 0.1667, 0.5485], ["C", 0.6667, 0.5, 0.5485], ["C", 0.8333, 0.8333, 0.5485], ["C", 0.6667, 1.0, 0.5485], ["C", 0.8333, 0.3333, 0.5485], ["C", 0.0, 0.6667, 0.5485], ["C", 0.0, 0.1667, 0.5485], ["Si", 0.1667, 0.5, 0.5057], ["Si", 0.3333, 0.8333, 0.5057], ["Si", 0.1667, 1.0, 0.5057], ["Si", 0.3333, 0.3333, 0.5057], ["Si", 0.5, 0.6667, 0.5057], ["Si", 0.5, 0.1667, 0.5057], ["Si", 0.6667, 0.5, 0.5057], ["Si", 0.8333, 0.8333, 0.5057], ["Si", 0.6667, 1.0, 0.5057], ["Si", 0.8333, 0.3333, 0.5057], ["Si", 0.0, 0.6667, 0.5057], ["Si", 0.0, 0.1667, 0.5057], ["C", 0.1667, 0.6667, 0.4915], ["C", 0.3333, 0.0, 0.4915], ["C", 0.1667, 0.1667, 0.4915], ["C", 0.3333, 0.5, 0.4915], ["C", 0.5, 0.8333, 0.4915], ["C", 0.5, 0.3333, 0.4915], ["C", 0.6667, 0.6667, 0.4915], ["C", 0.8333, 0.0, 0.4915], ["C", 0.6667, 0.1667, 0.4915], ["C", 0.8333, 0.5, 0.4915], ["C", 0.0, 0.8333, 0.4915], ["C", 0.0, 0.3333, 0.4915], ["Si", 0.1667, 0.6667, 0.4488], ["Si", 0.3333, 0.0, 0.4488], ["Si", 0.1667, 0.1667, 0.4488], ["Si", 0.3333, 0.5, 0.4488], ["Si", 0.5, 0.8333, 0.4488], ["Si", 0.5, 0.3333, 0.4488], ["Si", 0.6667, 0.6667, 0.4488], ["Si", 0.8333, 0.0, 0.4488], ["Si", 0.6667, 0.1667, 0.4488], ["Si", 0.8333, 0.5, 0.4488], ["Si", 0.0, 0.8333, 0.4488], ["Si", 0.0, 0.3333, 0.4488], ["C", 1.0, 0.5, 0.4347], ["C", 0.1667, 0.8333, 0.4347], ["C", 0.0, 0.0, 0.4347], ["C", 0.1667, 0.3333, 0.4347], ["C", 0.3333, 0.6667, 0.4347], ["C", 0.3333, 0.1667, 0.4347], ["C", 0.5, 0.5, 0.4347], ["C", 0.6667, 0.8333, 0.4347], ["C", 0.5, 1.0, 0.4347], ["C", 0.6667, 0.3333, 0.4347], ["C", 0.8333, 0.6667, 0.4347], ["C", 0.8333, 0.1667, 0.4347], ["Si", 1.0, 0.5, 0.3919], ["Si", 0.1667, 0.8333, 0.3919], ["Si", 0.0, 0.0, 0.3919], ["Si", 0.1667, 0.3333, 0.3919], ["Si", 0.3333, 0.6667, 0.3919], ["Si", 0.3333, 0.1667, 0.3919], ["Si", 0.5, 0.5, 0.3919], ["Si", 0.6667, 0.8333, 0.3919], ["Si", 0.5, 1.0, 0.3919], ["Si", 0.6667, 0.3333, 0.3919], ["Si", 0.8333, 0.6667, 0.3919], ["Si", 0.8333, 0.1667, 0.3919], ["C", 0.1667, 0.6667, 0.3776], ["C", 0.3333, 0.0, 0.3776], ["C", 0.1667, 0.1667, 0.3776], ["C", 0.3333, 0.5, 0.3776], ["C", 0.5, 0.8333, 0.3776], ["C", 0.5, 0.3333, 0.3776], ["C", 0.6667, 0.6667, 0.3776], ["C", 0.8333, 0.0, 0.3776], ["C", 0.6667, 0.1667, 0.3776], ["C", 0.8333, 0.5, 0.3776], ["C", 0.0, 0.8333, 0.3776], ["C", 0.0, 0.3333, 0.3776], ["H", 0.1667, 0.6667, 0.3534], ["H", 0.3333, 0.0, 0.3534], ["H", 0.1667, 0.1667, 0.3534], ["H", 0.3333, 0.5, 0.3534], ["H", 0.5, 0.8333, 0.3534], ["H", 0.5, 0.3333, 0.3534], ["H", 0.6667, 0.6667, 0.3534], ["H", 0.8333, 0.0, 0.3534], ["H", 0.6667, 0.1667, 0.3534], ["H", 0.8333, 0.5, 0.3534], ["H", 0.0, 0.8333, 0.3534], ["H", 0.0, 0.3333, 0.3534], ["Si", 0.0037, 0.5041, 0.9989], ["Si", 0.1682, 0.832, 0.0013], ["Si", 0.9972, 0.994, 0.0008], ["Si", 0.166, 0.3333, 0.0073], ["Si", 0.3319, 0.6674, 0.998], ["Si", 0.3365, 0.1665, 0.0006], ["Si", 0.4977, 0.4956, 0.9994], ["Si", 0.6617, 0.8318, 0.9986], ["Si", 0.5012, 0.0007, 0.9985], ["Si", 0.6685, 0.3342, 0.9981], ["Si", 0.8347, 0.6713, 0.9999], ["Si", 0.8295, 0.1642, 0.9978], ["C", 0.1678, 0.6656, 0.0146], ["C", 0.3346, 0.0001, 0.0144], ["C", 0.165, 0.1645, 0.0136], ["C", 0.3333, 0.5006, 0.0139], ["C", 0.4979, 0.8322, 0.0136], ["C", 0.5016, 0.3332, 0.0142], ["C", 0.6645, 0.6657, 0.0131], ["C", 0.832, 0.9988, 0.0128], ["C", 0.6678, 0.1679, 0.0136], ["C", 0.835, 0.5026, 0.0127], ["C", 0.0008, 0.8326, 0.0155], ["C", 0.9975, 0.332, 0.0131], ["Si", 0.1671, 0.6668, 0.0568], ["Si", 0.3345, 0.0, 0.0567], ["Si", 0.1662, 0.1656, 0.0576], ["Si", 0.3338, 0.501, 0.0574], ["Si", 0.4992, 0.8333, 0.0562], ["Si", 0.5012, 0.3332, 0.0566], ["Si", 0.6663, 0.6663, 0.0563], ["Si", 0.832, 0.9992, 0.0562], ["Si", 0.6664, 0.1665, 0.0561], ["Si", 0.8336, 0.5009, 0.0561], ["Si", 0.9996, 0.8325, 0.0574], ["Si", 0.9986, 0.3329, 0.0572], ["C", 0.1667, 0.5, 0.071], ["C", 0.3333, 0.8333, 0.071], ["C", 0.1667, 1.0, 0.071], ["C", 0.3333, 0.3333, 0.071], ["C", 0.5, 0.6667, 0.071], ["C", 0.5, 0.1667, 0.071], ["C", 0.6667, 0.5, 0.071], ["C", 0.8333, 0.8333, 0.071], ["C", 0.6667, 1.0, 0.071], ["C", 0.8333, 0.3333, 0.071], ["C", 0.0, 0.6667, 0.071], ["C", 0.0, 0.1667, 0.071], ["Si", 0.1667, 0.5, 0.1138], ["Si", 0.3333, 0.8333, 0.1138], ["Si", 0.1667, 1.0, 0.1138], ["Si", 0.3333, 0.3333, 0.1138], ["Si", 0.5, 0.6667, 0.1138], ["Si", 0.5, 0.1667, 0.1138], ["Si", 0.6667, 0.5, 0.1138], ["Si", 0.8333, 0.8333, 0.1138], ["Si", 0.6667, 1.0, 0.1138], ["Si", 0.8333, 0.3333, 0.1138], ["Si", 0.0, 0.6667, 0.1138], ["Si", 0.0, 0.1667, 0.1138], ["C", 0.1667, 0.6667, 0.1281], ["C", 0.3333, 0.0, 0.1281], ["C", 0.1667, 0.1667, 0.1281], ["C", 0.3333, 0.5, 0.1281], ["C", 0.5, 0.8333, 0.1281], ["C", 0.5, 0.3333, 0.1281], ["C", 0.6667, 0.6667, 0.1281], ["C", 0.8333, 0.0, 0.1281], ["C", 0.6667, 0.1667, 0.1281], ["C", 0.8333, 0.5, 0.1281], ["C", 0.0, 0.8333, 0.1281], ["C", 0.0, 0.3333, 0.1281], ["Si", 0.1667, 0.6667, 0.1708], ["Si", 0.3333, 0.0, 0.1708], ["Si", 0.1667, 0.1667, 0.1708], ["Si", 0.3333, 0.5, 0.1708], ["Si", 0.5, 0.8333, 0.1708], ["Si", 0.5, 0.3333, 0.1708], ["Si", 0.6667, 0.6667, 0.1708], ["Si", 0.8333, 0.0, 0.1708], ["Si", 0.6667, 0.1667, 0.1708], ["Si", 0.8333, 0.5, 0.1708], ["Si", 0.0, 0.8333, 0.1708], ["Si", 0.0, 0.3333, 0.1708], ["C", 1.0, 0.5, 0.1849], ["C", 0.1667, 0.8333, 0.1849], ["C", 0.0, 0.0, 0.1849], ["C", 0.1667, 0.3333, 0.1849], ["C", 0.3333, 0.6667, 0.1849], ["C", 0.3333, 0.1667, 0.1849], ["C", 0.5, 0.5, 0.1849], ["C", 0.6667, 0.8333, 0.1849], ["C", 0.5, 1.0, 0.1849], ["C", 0.6667, 0.3333, 0.1849], ["C", 0.8333, 0.6667, 0.1849], ["C", 0.8333, 0.1667, 0.1849], ["Si", 1.0, 0.5, 0.2277], ["Si", 0.1667, 0.8333, 0.2277], ["Si", 0.0, 0.0, 0.2277], ["Si", 0.1667, 0.3333, 0.2277], ["Si", 0.3333, 0.6667, 0.2277], ["Si", 0.3333, 0.1667, 0.2277], ["Si", 0.5, 0.5, 0.2277], ["Si", 0.6667, 0.8333, 0.2277], ["Si", 0.5, 1.0, 0.2277], ["Si", 0.6667, 0.3333, 0.2277], ["Si", 0.8333, 0.6667, 0.2277], ["Si", 0.8333, 0.1667, 0.2277], ["C", 0.1667, 0.6667, 0.242], ["C", 0.3333, 0.0, 0.242], ["C", 0.1667, 0.1667, 0.242], ["C", 0.3333, 0.5, 0.242], ["C", 0.5, 0.8333, 0.242], ["C", 0.5, 0.3333, 0.242], ["C", 0.6667, 0.6667, 0.242], ["C", 0.8333, 0.0, 0.242], ["C", 0.6667, 0.1667, 0.242], ["C", 0.8333, 0.5, 0.242], ["C", 0.0, 0.8333, 0.242], ["C", 0.0, 0.3333, 0.242], ["H", 0.1667, 0.6667, 0.2661], ["H", 0.3333, 0.0, 0.2661], ["H", 0.1667, 0.1667, 0.2661], ["H", 0.3333, 0.5, 0.2661], ["H", 0.5, 0.8333, 0.2661], ["H", 0.5, 0.3333, 0.2661], ["H", 0.6667, 0.6667, 0.2661], ["H", 0.8333, 0.0, 0.2661], ["H", 0.6667, 0.1667, 0.2661], ["H", 0.8333, 0.5, 0.2661], ["H", 0.0, 0.8333, 0.2661], ["H", 0.0, 0.3333, 0.2661], ["O", 0.0156, 0.5041, 0.9624], ["O", 0.4998, 0.8002, 0.9075], ["Sc", 0.8847, 0.3508, 0.93], ["B", 0.7142, 0.7334, 0.6698], ["O", 0.4806, 0.2658, 0.7732], ["O", 0.9859, 0.5789, 0.8317], ["Sc", 0.1753, 0.491, 0.6867], ["Sc", 0.6396, 0.3115, 0.7461], ["Sc", 0.9643, 0.1968, 0.8676], ["B", 0.4315, 0.8316, 0.7411], ["B", 0.3915, 0.7665, 0.8855], ["O", 0.9456, 0.8543, 0.7992], ["Sc", 0.8946, 0.5308, 0.6942], ["O", 0.226, 0.1667, 0.7817], ["O", 0.9956, 0.8398, 0.9208], ["O", 0.6536, 0.8324, 0.9616], ["O", 0.2578, 0.641, 0.891], ["O", 0.2781, 0.8803, 0.9118], ["O", 0.1668, 0.8268, 0.9648], ["O", 0.3343, 0.1683, 0.9641], ["O", 0.7039, 0.1773, 0.7675], ["Sc", 0.1306, 0.0088, 0.8156], ["O", 0.3498, 0.1673, 0.6586], ["O", 0.788, 0.6397, 0.8582], ["B", 0.7538, 0.8778, 0.8877], ["B", 0.3526, 0.1533, 0.7809], ["B", 0.7186, 0.7035, 0.8458], ["O", 0.0036, 0.9725, 0.9634], ["O", 0.1659, 0.9187, 0.72], ["O", 0.828, 0.2718, 0.8605], ["O", 0.668, 0.7305, 0.6985], ["O", 0.7197, 0.828, 0.8576], ["O", 0.6709, 0.3405, 0.9613], ["Sc", 0.1573, 0.744, 0.7426], ["Sc", 0.5485, 0.6579, 0.9318], ["B", 0.6964, 0.0605, 0.7818], ["O", 0.682, 0.6839, 0.8163], ["O", 0.3267, 0.6597, 0.6561], ["O", 0.3261, 0.0208, 0.7904], ["Sc", 0.1828, 0.6838, 0.9329], ["Sc", 0.6867, 0.1698, 0.6853], ["B", 0.0956, 0.6443, 0.8113], ["O", 0.6085, 0.5049, 0.9129], ["O", 0.5056, 0.4982, 0.6564], ["O", 0.7357, 0.7759, 0.9083], ["O", 0.5698, 0.1639, 0.8601], ["O", 0.6654, 0.8141, 0.6531], ["O", 0.9676, 0.9617, 0.7183], ["Sc", 0.7651, 0.8916, 0.7342], ["Sc", 0.3763, 0.0222, 0.8763], ["O", 0.8027, 0.0174, 0.8946], ["O", 0.7885, 0.0713, 0.7106], ["Sc", 0.5027, 0.3184, 0.9344], ["O", 0.8034, 0.683, 0.6582], ["O", 0.8088, 0.0308, 0.7724], ["O", 0.0828, 0.579, 0.7149], ["O", 0.9952, 0.0005, 0.6559], ["Sc", 0.4996, 0.3479, 0.685], ["Sc", 0.329, 0.9916, 0.6858], ["O", 0.35, 0.8061, 0.7661], ["Sc", 0.2072, 0.4575, 0.8045], ["O", 0.8265, 0.1668, 0.9607], ["O", 0.1469, 0.3239, 0.6572], ["O", 0.9351, 0.7182, 0.7268], ["Sc", 0.4998, 0.5723, 0.7382], ["Sc", 0.216, 0.9989, 0.9335], ["B", 0.0201, 0.8704, 0.7206], ["O", 0.8487, 0.7059, 0.9625], ["O", 0.0018, 0.5017, 0.6581], ["O", 0.5195, 0.1783, 0.7078], ["Sc", 0.0603, 0.5006, 0.87], ["Sc", 0.6513, 0.0056, 0.9324], ["O", 0.5498, 0.8148, 0.7392], ["O", 0.0238, 0.3388, 0.9034], ["O", 0.511, 0.0043, 0.9621], ["O", 0.3955, 0.3656, 0.7209], ["Sc", 0.8189, 0.6334, 0.9028], ["O", 0.8168, 0.3354, 0.7151], ["O", 0.3574, 0.4873, 0.7725], ["O", 0.1837, 0.8469, 0.6577], ["O", 0.2372, 0.9478, 0.8429], ["O", 0.6088, 0.9727, 0.8038], ["O", 0.3261, 0.6579, 0.9613], ["O", 0.6907, 0.195, 0.9074], ["O", 0.3618, 0.5905, 0.7092], ["Sc", 0.2253, 0.3057, 0.7491], ["O", 0.0803, 0.292, 0.7153], ["O", 0.067, 0.6945, 0.7853], ["O", 0.3556, 0.1603, 0.9063], ["O", 0.3815, 0.8575, 0.7139], ["B", 0.9447, 0.8377, 0.9487], ["O", 0.1191, 0.3783, 0.8449], ["Sc", 0.3844, 0.8894, 0.8136], ["Sc", 0.853, 0.6383, 0.8046], ["B", 0.7761, 0.6078, 0.7418], ["O", 0.4199, 0.8525, 0.8606], ["O", 0.9823, 0.0626, 0.8357], ["Sc", 0.4863, 0.7687, 0.6863], ["O", 0.7889, 0.5208, 0.7657], ["O", 0.9565, 0.5499, 0.906], ["O", 0.8358, 0.1657, 0.6556], ["O", 0.4836, 0.4863, 0.9628], ["O", 0.7177, 0.6929, 0.753], ["O", 0.0664, 0.3352, 0.7742], ["O", 0.5078, 0.9934, 0.6589], ["B", 0.6951, 0.2098, 0.8747], ["Sc", 0.9047, 0.2456, 0.7434], ["O", 0.6951, 0.503, 0.7169], ["Sc", 0.8064, 0.9215, 0.8126], ["Sc", 0.9782, 0.1339, 0.6828], ["O", 0.6766, 0.3373, 0.6588], ["O", 0.2291, 0.6565, 0.8165]]}, "definitions": "The barrier for holes is the channel's valence edge less the insulator's, and that for electrons is the insulator's conduction edge less the channel's. By our own rule, the glass's valence edge passes over one filled level for every 20 anions, which in oxides usually puts it 0.2 to 0.7 eV under the highest, and with nitrogen can put it further. Its conduction edge passes over up to as many empty levels that are spread over fewer than ten atoms.", "run_times": ["r²SCAN and HSE06 on the channel's crystal (8 atoms): 8 s on 16 vCPUs (Intel Xeon).", "melt, quench and vibrations of the glass with PET-MAD, 6 runs (115 atoms): 2,569 to 2,787 s each on 4 vCPUs (AMD EPYC).", "r²SCAN relaxation of the glass in the DFT code, 6 runs (115 atoms): 345 to 690 s each on 16 vCPUs (Intel Xeon).", "levels of the glass in the DFT code, once with HSE06 and twice with dielectric-dependent PBE0, 6 runs (115 atoms): 360 to 663 s each on 16 vCPUs (Intel Xeon).", "melt and quench of the insulator on the channel with PET-MAD, 10 runs (280 atoms): 1,149 to 1,436 s each on 16 vCPUs (AMD EPYC).", "r²SCAN relaxation of the stack in the DFT code, 10 runs (376 atoms): 237 to 563 s each on 16 vCPUs (Intel Xeon)."]}